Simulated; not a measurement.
{"material": "amorphous Si₉₅P₅ oxide", "family": "silicate glasses and oxynitrides", "design": {"base": "Si", "second": "P", "second_percent": 5, "third": null, "third_percent": 0, "fourth": null, "fourth_percent": 0, "nitrogen": 0}, "nominal_atomic_percent": {"O": 66.94, "P": 1.65, "Si": 31.4}, "method": "One cell of this glass, which learned potentials quenched from the melt and DFT then relaxed. One cell's values scatter about the glass's. Springs kept the hot anions from pairing. So fast a quench leaves more disorder than a real glass has, and the composition may really crystallise or unmix. VASP then calculated the cells in r²SCAN+rVV10 at one k-point, without spin. A cell counts as relaxed if no force is over 0.15 eV/Å. A learned potential proposes how the ions follow a strain or a field, and directions in which it slides are pinned. That can leave one cell's modulus a fifth too high. The moduli are Voigt's averages, an upper bound. Neighbours are counted within 1.32 times the cation's usual distance to its three nearest anions, and their means are over the cations. The mean bond length averages each kind of bond's median. The formation energy is from the elements' crystals and molecules, whose runs had their own cutoff and k-meshes, with no correction. The electrons' responses are plain r²SCAN's. The spectrum is of independent electrons on a finer mesh, with the empty bands raised by HSE06's shift. Tauc's line is fitted where α is 30,000 to 200,000 per cm, and no gap is given where it ends well below the cells' lowest transitions. The index is at 633 nm, from ε∞ in a finite field, with that spectrum's dispersion.", "check_against_measurements": {"summary": "Against measurements on dense films and bulk glasses of oxides and oxynitrides, this method's mean error, and its root-mean-square error in a change, were: density 1% low and 5% (45 cases); Young's modulus 18% low and 21% (29 cases); index 1% high and 3% (34 cases); dielectric constant κ 3% low and 37% (76 cases); Tauc gap 13% low and 23% (31 cases, and 1 with no value). Over amorphous materials of all sorts, they were 1% high and 2% for 50 bond lengths, and 1% high and 13% for 53 coordination numbers. No formation energy or thermal conductivity was compared.", "properties": {"density": {"bar": "met", "least_change_taken_as_resolved": "12%"}, "Young's modulus": {"bar": "missed, with an error in a change of 21% (23% among films), against a bar of 11% and 64% for predicting no change", "least_change_taken_as_resolved": "26%"}, "refractive index": {"bar": "missed, with an error in a change of 4.1% among films, against a bar of 3.5% and 19% for predicting no change", "least_change_taken_as_resolved": "7%"}, "dielectric constant κ": {"bar": "missed, with an error in a change of 37% (45% among films), against a bar of 15% and 90% for predicting no change", "least_change_taken_as_resolved": "45%"}, "Tauc gap": {"bar": "missed, with an error in a change of 23%, against a bar of 9% and 39% for predicting no change", "least_change_taken_as_resolved": "26%"}, "mean bond length": {"bar": "missed, with an error in a change of 2.7% among films, against a bar of 2% and 22% for predicting no change", "least_change_taken_as_resolved": "4%"}, "mean coordination number": {"bar": "missed, with an error in a change of 13% (15% among films), against a bar of 10% and 69% for predicting no change", "least_change_taken_as_resolved": "17%"}}}, "atoms_in_the_cell": {"O": 67, "P": 2, "Si": 31}, "density_g_per_cm3": 2.122, "youngs_modulus_gpa": 50.089, "mean_coordination": 4.0, "mean_bond_length_angstrom": 1.618, "formation_energy_ev_per_atom": -2.903, "static_dielectric_constant": 3.548, "refractive_index": 1.44, "tauc_gap_ev": 8.175, "bulk_modulus_gpa": 28.665, "shear_modulus_gpa": 20.719, "electronic_dielectric_constant": 2.053, "hse06_gap_between_levels_at_gamma_ev": 6.715, "failures": [], "structure_from_the_learned_potential": {"cubic_cell_side_angstrom": 11.634, "positions_angstrom": {"O": [[6.578, 9.538, 9.426], [10.561, 11.015, 3.758], [10.321, 3.694, 9.61], [7.304, 7.391, 10.801], [6.935, 5.752, 1.198], [6.214, 1.882, 3.598], [6.447, 0.553, 9.536], [4.872, 0.095, 4.821], [5.559, 10.98, 7.43], [9.804, 0.432, 11.356], [8.235, 8.63, 4.825], [8.282, 4.968, 10.714], [5.774, 3.84, 8.262], [8.046, 2.488, 10.061], [11.327, 1.725, 4.917], [5.652, 9.345, 5.388], [1.439, 3.584, 5.379], [9.679, 3.139, 0.418], [2.764, 1.396, 6.067], [3.468, 3.813, 7.051], [4.748, 7.876, 10.176], [5.736, 11.35, 2.191], [8.192, 4.444, 7.09], [11.452, 2.895, 7.346], [3.374, 3.359, 9.646], [4.326, 10.744, 9.856], [10.605, 10.071, 1.329], [1.098, 4.558, 8.957], [7.326, 6.454, 3.717], [2.517, 5.022, 2.093], [10.341, 4.109, 5.36], [9.133, 6.415, 5.662], [10.579, 5.368, 7.609], [8.965, 0.323, 8.769], [2.05, 0.043, 10.748], [3.263, 10.583, 6.418], [9.873, 1.957, 2.798], [2.236, 6.939, 10.242], [7.434, 1.988, 7.521], [3.088, 9.784, 0.485], [2.703, 7.576, 1.788], [1.193, 9.595, 2.45], [5.887, 9.312, 0.356], [4.043, 5.911, 0.117], [0.476, 0.553, 2.443], [11.465, 11.504, 9.279], [0.103, 5.948, 1.52], [9.528, 9.892, 10.495], [4.133, 5.683, 8.981], [1.542, 4.227, 11.495], [2.13, 9.315, 9.674], [7.289, 11.078, 4.27], [0.246, 3.42, 1.976], [4.827, 6.43, 2.593], [2.175, 0.378, 8.185], [0.899, 8.462, 0.041], [9.341, 6.718, 0.737], [1.034, 2.172, 9.881], [6.244, 3.487, 5.693], [9.639, 4.671, 2.464], [6.593, 9.013, 2.853], [8.032, 10.514, 1.132], [3.96, 3.14, 4.535], [5.993, 4.287, 3.19], [9.885, 7.144, 3.244], [0.035, 7.848, 9.346], [0.869, 11.262, 6.107]], "P": [[1.202, 8.123, 10.153], [2.147, 0.056, 6.637]], "Si": [[7.732, 1.35, 8.974], [3.819, 6.573, 10.284], [6.306, 5.768, 2.677], [10.184, 6.143, 1.996], [11.271, 4.145, 8.402], [9.531, 5.074, 6.413], [9.087, 3.572, 10.623], [6.027, 0.312, 3.69], [1.965, 8.868, 1.232], [11.552, 3.081, 5.732], [9.437, 10.584, 0.365], [2.905, 3.003, 5.761], [6.908, 3.467, 7.147], [6.173, 8.511, 10.608], [6.954, 9.477, 4.38], [10.949, 0.981, 3.559], [4.194, 4.149, 8.465], [7.968, 6.213, 0.044], [2.975, 10.371, 10.616], [3.543, 6.214, 1.649], [4.852, 10.632, 6.021], [11.573, 10.623, 2.496], [8.662, 7.148, 4.324], [6.555, 10.059, 1.606], [1.225, 0.632, 9.497], [1.11, 4.65, 1.366], [5.709, 10.851, 9.034], [5.567, 3.2, 4.27], [1.804, 3.581, 10.047], [9.977, 11.356, 9.859], [10.244, 3.258, 1.915]]}}, "structure_relaxed_by_dft": {"cubic_cell_side_angstrom": 11.619, "positions_angstrom": {"O": [[6.56, 9.525, 9.395], [10.525, 10.993, 3.749], [10.326, 3.69, 9.598], [7.299, 7.392, 10.783], [6.932, 5.75, 1.187], [6.218, 1.888, 3.604], [6.436, 0.556, 9.53], [4.858, 0.096, 4.804], [5.542, 10.989, 7.413], [9.788, 0.433, 11.321], [8.235, 8.631, 4.815], [8.282, 4.966, 10.693], [5.768, 3.829, 8.255], [8.048, 2.486, 10.032], [11.305, 1.723, 4.913], [5.642, 9.334, 5.382], [1.439, 3.578, 5.358], [9.677, 3.136, 0.416], [2.762, 1.389, 6.065], [3.454, 3.791, 7.052], [4.733, 7.863, 10.166], [5.727, 11.342, 2.177], [8.198, 4.43, 7.11], [11.457, 2.899, 7.339], [3.38, 3.335, 9.649], [4.313, 10.732, 9.838], [10.604, 10.068, 1.308], [1.118, 4.555, 8.958], [7.329, 6.456, 3.704], [2.524, 5.002, 2.11], [10.327, 4.11, 5.357], [9.107, 6.407, 5.663], [10.587, 5.374, 7.6], [8.948, 0.315, 8.74], [2.037, 0.038, 10.737], [3.249, 10.568, 6.408], [9.839, 1.951, 2.799], [2.224, 6.928, 10.256], [7.41, 1.973, 7.496], [3.085, 9.771, 0.496], [2.688, 7.554, 1.784], [1.183, 9.578, 2.461], [5.875, 9.311, 0.342], [4.035, 5.888, 0.121], [0.468, 0.555, 2.446], [11.449, 11.472, 9.254], [0.11, 5.934, 1.52], [9.507, 9.868, 10.472], [4.109, 5.666, 8.974], [1.538, 4.202, 11.496], [2.13, 9.292, 9.67], [7.275, 11.071, 4.262], [0.242, 3.409, 2.0], [4.83, 6.442, 2.587], [2.173, 0.369, 8.172], [0.893, 8.462, 0.042], [9.334, 6.72, 0.739], [1.027, 2.164, 9.861], [6.248, 3.51, 5.682], [9.62, 4.67, 2.463], [6.585, 9.003, 2.846], [8.027, 10.496, 1.13], [3.962, 3.134, 4.53], [5.985, 4.293, 3.177], [9.891, 7.142, 3.247], [0.032, 7.84, 9.337], [0.859, 11.258, 6.097]], "P": [[1.196, 8.109, 10.147], [2.14, 0.055, 6.628]], "Si": [[7.72, 1.346, 8.952], [3.806, 6.559, 10.278], [6.306, 5.772, 2.666], [10.178, 6.139, 1.997], [11.277, 4.151, 8.396], [9.522, 5.075, 6.418], [9.086, 3.569, 10.605], [6.015, 0.32, 3.675], [1.959, 8.854, 1.24], [11.539, 3.08, 5.721], [9.424, 10.572, 0.354], [2.903, 2.995, 5.75], [6.904, 3.465, 7.139], [6.161, 8.503, 10.583], [6.948, 9.469, 4.376], [10.917, 0.976, 3.562], [4.187, 4.131, 8.46], [7.966, 6.212, 0.035], [2.97, 10.356, 10.61], [3.54, 6.198, 1.654], [4.838, 10.622, 6.006], [11.55, 10.608, 2.495], [8.662, 7.148, 4.322], [6.543, 10.048, 1.597], [1.217, 0.623, 9.479], [1.115, 4.631, 1.382], [5.695, 10.845, 9.016], [5.568, 3.209, 4.263], [1.809, 3.563, 10.048], [9.959, 11.326, 9.827], [10.224, 3.252, 1.918]]}}, "run_times": ["melt and quench on the learned potential PET-MAD-S 1.6 (with VASP's single points, to correct its pressure), 5 runs (100 atoms): 3,804 to 7,170 s each on 4 vCPUs (AMD EPYC, Intel Xeon).", "r²SCAN+rVV10 relaxation in VASP, 6 runs (99 to 100 atoms): 264 to 518 s each on 16 vCPUs (AMD EPYC, Intel Xeon).", "r²SCAN response to a field in VASP, 4 runs (99 to 100 atoms): 648 to 1,640 s each on 16 vCPUs (AMD EPYC, Intel Xeon).", "r²SCAN response to a field in VASP (again, by damped steps, as the Born charges had missed their sum rule), 3 runs (99 to 100 atoms): 915 to 2,924 s each on 16 vCPUs (AMD EPYC, Intel Xeon).", "r²SCAN+rVV10 force constants in VASP, 4 runs (99 to 100 atoms): 518 to 717 s each on 16 vCPUs (AMD EPYC, Intel Xeon).", "r²SCAN+rVV10 elastic constants in VASP, 6 runs (99 to 100 atoms): 817 to 1,442 s each on 16 vCPUs (AMD EPYC).", "HSE06 levels in VASP, 4 runs (99 to 100 atoms): 117 to 160 s each on 16 vCPUs (AMD EPYC).", "r²SCAN optical spectrum in VASP, 4 runs (99 to 100 atoms): 417 to 1,061 s each on 16 vCPUs (AMD EPYC).", "melt and quench on the learned potential PET-MAD-S 1.6 (99 atoms): 6,777 s on 4 vCPUs (AMD EPYC)."]}